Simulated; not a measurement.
{"material": "amorphous Ge₂₉Sb₂₀Se₅₁", "family": "selector and phase-change alloys", "design": {"base": "Se", "second": "Sb", "second_percent": 20, "third": "Ge", "third_percent": 29, "fourth": null, "fourth_percent": 0}, "nominal_atomic_percent": {"Ge": 29.0, "Sb": 20.0, "Se": 51.0}, "method": "One cell of this glass, which learned potentials quenched from the melt and DFT then relaxed. One cell's values scatter about the glass's. The melts were cooled under a load, which was chosen to bring six trial glasses near their measured densities. So fast a quench leaves more disorder than a real glass has, and the composition may really crystallise or unmix. VASP then calculated the cells in r²SCAN+rVV10 at one k-point, without spin. A cell counts as relaxed if no force is over 0.15 eV/Å. A learned potential proposes how the ions follow a strain or a field, and directions in which it slides are pinned. That can leave one cell's modulus a fifth too high. The moduli are Voigt's averages, an upper bound. Neighbours are counted within 0.4 Å of the sum of their covalent radii but not across four-membered rings, and their means are over the atoms. The mean bond length averages each kind of bond's median. The formation energy is from the elements' crystals and molecules, whose runs had their own cutoff and k-meshes, with no correction. The electrons' responses are plain r²SCAN's. The spectrum is of independent electrons on a finer mesh, with the empty bands raised by HSE06's shift. Tauc's line is fitted where α is 100,000 to 400,000 per cm. The index is at 1550 nm, from that spectrum alone. The index leaves out the defects' absorption, below the Tauc gap or under 0.25 eV in r²SCAN. A nearly gapless cell's index can be a fifth from the others'.", "check_against_measurements": {"summary": "Against measurements on chalcogenide films and glasses, this method's mean error, and its root-mean-square error in a change, were: density 3% low and 4% (32 cases, and 1 with no value); Young's modulus 14% low and 20% (32 cases); index 7% high and 11% (18 cases); dielectric constant κ 4% high and 24% (8 cases, and 2 with no value); Tauc gap 22% low and 29% (27 cases). Over amorphous materials of all sorts, they were 1% high and 2% for 50 bond lengths, and 1% high and 13% for 53 coordination numbers. Between like materials the Tauc gap did no better than predicting no change. There were too few cases to judge dielectric constant κ. No formation energy or thermal conductivity was compared.", "properties": {"density": {"bar": "met", "least_change_taken_as_resolved": "10%"}, "Young's modulus": {"bar": "missed, with an error in a change of 20%, against a bar of 13% and 44% for predicting no change", "least_change_taken_as_resolved": "22%"}, "refractive index": {"bar": "missed, with an error in a change of 11%, against a bar of 3.5% and 22% for predicting no change", "least_change_taken_as_resolved": "13%"}, "mean bond length": {"bar": "missed, with an error in a change of 2.7% among films, against a bar of 2% and 22% for predicting no change", "least_change_taken_as_resolved": "4%"}, "mean coordination number": {"bar": "missed, with an error in a change of 13% (15% among films), against a bar of 10% and 69% for predicting no change", "least_change_taken_as_resolved": "17%"}}, "failed": {"Tauc gap, between like materials": "an error in a change of 29%, against a bar of 9% and 24% for predicting no change"}}, "atoms_in_the_cell": {"Ge": 29, "Sb": 20, "Se": 51}, "density_g_per_cm3": 4.917, "youngs_modulus_gpa": 26.242, "mean_coordination": 2.82, "mean_bond_length_angstrom": 2.527, "formation_energy_ev_per_atom": -0.139, "static_dielectric_constant": 18.929, "refractive_index": 3.411, "tauc_gap_ev": 0.939, "bulk_modulus_gpa": 18.612, "shear_modulus_gpa": 10.372, "electronic_dielectric_constant": 10.322, "hse06_gap_between_levels_at_gamma_ev": 0.987, "failures": [], "structure_from_the_learned_potential": {"cubic_cell_side_angstrom": 14.227, "positions_angstrom": {"Ge": [[8.152, 10.928, 8.891], [11.205, 7.602, 13.267], [13.714, 2.238, 6.542], [1.791, 11.048, 2.301], [7.145, 7.013, 4.467], [10.562, 2.013, 7.22], [13.421, 1.496, 2.58], [4.709, 10.854, 9.759], [12.708, 12.33, 2.487], [2.722, 7.842, 9.779], [7.696, 5.95, 0.99], [0.005, 4.601, 3.052], [7.024, 1.156, 1.333], [5.744, 9.787, 2.977], [11.457, 7.16, 5.719], [1.504, 1.551, 9.713], [12.735, 1.57, 11.264], [9.298, 4.936, 13.517], [6.545, 3.422, 0.444], [13.141, 6.045, 13.767], [0.205, 7.994, 7.227], [8.401, 12.11, 0.286], [11.765, 11.355, 13.049], [5.35, 6.716, 0.414], [1.483, 6.277, 13.286], [9.866, 2.693, 9.608], [9.207, 13.393, 3.784], [7.727, 13.908, 7.193], [4.842, 1.995, 8.211]], "Sb": [[1.197, 9.717, 11.092], [9.456, 8.218, 1.045], [11.066, 6.57, 2.941], [5.121, 9.342, 0.46], [4.054, 3.089, 13.673], [0.466, 11.999, 5.563], [5.777, 12.283, 6.16], [3.282, 3.48, 5.437], [8.992, 1.088, 11.757], [11.505, 3.698, 3.047], [11.346, 1.12, 13.437], [12.803, 13.356, 10.101], [4.374, 12.681, 0.765], [7.599, 4.285, 6.927], [3.117, 5.288, 1.03], [11.641, 3.854, 0.15], [11.578, 9.879, 8.307], [3.853, 9.079, 4.735], [4.855, 4.664, 11.38], [5.521, 0.82, 3.522]], "Se": [[8.854, 1.076, 5.546], [2.515, 8.687, 2.558], [3.661, 1.056, 6.402], [6.738, 11.698, 10.616], [0.741, 2.097, 11.871], [13.821, 10.464, 3.576], [7.533, 9.823, 13.688], [3.809, 1.574, 10.275], [0.113, 13.685, 1.506], [12.706, 7.549, 8.796], [0.77, 1.613, 4.645], [13.901, 7.249, 5.112], [2.183, 6.822, 7.682], [3.466, 0.55, 1.958], [11.317, 10.918, 1.144], [7.734, 3.392, 12.467], [0.505, 3.045, 1.156], [12.353, 0.417, 7.338], [13.612, 6.799, 1.78], [11.901, 3.781, 6.212], [12.056, 3.508, 10.056], [11.637, 13.487, 4.218], [7.022, 1.298, 8.82], [7.089, 10.225, 6.906], [1.696, 8.653, 13.42], [6.19, 12.137, 2.588], [12.186, 9.312, 11.933], [4.859, 6.638, 4.153], [0.951, 13.561, 9.071], [3.988, 12.346, 8.031], [9.809, 6.426, 11.747], [2.365, 5.678, 11.031], [9.297, 0.747, 1.876], [9.782, 12.368, 12.251], [9.539, 12.797, 8.306], [6.457, 13.859, 13.68], [2.801, 11.963, 4.435], [5.136, 3.398, 3.627], [4.948, 4.344, 7.635], [0.978, 3.277, 8.113], [8.651, 4.743, 9.224], [3.219, 11.323, 11.513], [5.979, 6.739, 12.336], [4.948, 8.542, 9.258], [13.712, 12.564, 12.49], [7.923, 9.131, 3.699], [9.368, 9.042, 9.491], [7.869, 6.848, 6.704], [11.033, 9.612, 5.812], [8.335, 5.313, 3.279], [0.718, 10.325, 7.559]]}}, "structure_relaxed_by_dft": {"cubic_cell_side_angstrom": 14.25, "positions_angstrom": {"Ge": [[8.131, 10.948, 8.869], [11.258, 7.671, 13.373], [13.793, 2.313, 6.666], [1.655, 10.973, 2.282], [7.22, 6.975, 4.526], [10.491, 2.381, 7.069], [13.512, 1.614, 2.606], [4.668, 10.854, 9.764], [12.715, 12.485, 2.547], [2.68, 7.837, 9.849], [7.89, 6.265, 1.018], [0.143, 4.685, 3.22], [6.926, 1.053, 1.191], [5.728, 9.726, 2.936], [11.484, 7.224, 5.746], [1.659, 1.518, 9.802], [12.895, 1.812, 11.365], [9.295, 5.018, 13.61], [6.504, 3.373, 0.473], [13.172, 6.061, 13.903], [0.172, 8.066, 7.292], [8.391, 12.094, 0.234], [11.784, 11.475, 13.038], [5.474, 6.613, 0.357], [1.51, 6.274, 13.396], [10.186, 2.798, 9.593], [9.179, 13.093, 3.437], [7.599, 13.761, 6.928], [4.931, 1.92, 8.155]], "Sb": [[1.165, 9.736, 11.142], [9.485, 8.437, 1.131], [11.199, 6.688, 2.988], [5.089, 9.223, 0.391], [4.048, 3.01, 13.611], [0.416, 12.039, 5.611], [5.665, 12.06, 6.14], [3.22, 3.384, 5.448], [9.183, 1.278, 11.759], [11.655, 3.842, 3.298], [11.472, 1.236, 13.534], [12.754, 13.655, 10.086], [4.337, 12.542, 0.693], [7.74, 4.095, 6.936], [3.231, 5.167, 1.035], [11.573, 3.927, 0.333], [11.536, 9.931, 8.405], [3.854, 9.05, 4.759], [4.779, 4.644, 11.331], [5.415, 0.683, 3.426]], "Se": [[8.27, 0.664, 4.961], [2.533, 8.644, 2.573], [3.656, 0.973, 6.424], [6.679, 11.81, 10.539], [0.932, 2.084, 11.978], [13.708, 10.537, 3.668], [7.542, 9.734, 13.701], [4.002, 1.388, 10.257], [0.148, 13.778, 1.589], [12.696, 7.591, 8.855], [0.788, 1.601, 4.747], [13.941, 7.421, 5.13], [2.116, 6.828, 7.754], [3.391, 0.436, 1.706], [11.504, 10.99, 1.122], [7.816, 3.429, 12.54], [0.699, 3.142, 1.323], [12.278, 0.616, 7.325], [13.716, 6.859, 1.883], [12.25, 4.106, 6.428], [12.206, 3.863, 10.397], [11.518, 13.672, 4.153], [7.162, 1.222, 8.561], [7.008, 10.059, 6.987], [1.789, 8.666, 13.458], [6.184, 12.066, 2.549], [12.214, 9.377, 11.99], [4.9, 6.614, 4.319], [0.909, 13.619, 9.13], [3.851, 12.188, 7.966], [9.904, 6.465, 11.821], [2.278, 5.676, 11.086], [9.212, 0.66, 1.668], [9.754, 12.4, 12.253], [9.479, 12.766, 8.057], [6.407, 13.67, 13.613], [2.697, 11.952, 4.388], [5.008, 3.285, 3.548], [5.01, 4.252, 7.578], [1.082, 3.254, 8.267], [8.576, 4.637, 9.313], [3.162, 11.374, 11.502], [5.958, 6.703, 12.261], [4.907, 8.53, 9.318], [13.701, 12.714, 12.455], [7.923, 9.137, 3.753], [9.343, 9.124, 9.651], [8.1, 6.675, 6.693], [10.934, 9.671, 5.927], [8.313, 5.309, 3.219], [0.617, 10.396, 7.673]]}}, "run_times": ["melt and quench on a learned NEP in LAMMPS, and an anneal on PET-MAD-S 1.6, 6 runs (100 atoms): 732 to 831 s each on 4 vCPUs (Intel Xeon).", "r²SCAN+rVV10 relaxation in VASP, 6 runs (100 atoms): 539 to 1,952 s each on 16 vCPUs (AMD EPYC, Intel Xeon).", "r²SCAN response to a field in VASP, 4 runs (100 atoms): 1,184 to 2,328 s each on 16 vCPUs (AMD EPYC, Intel Xeon).", "r²SCAN+rVV10 force constants in VASP, 4 runs (100 atoms): 386 to 722 s each on 16 vCPUs (AMD EPYC, Intel Xeon).", "r²SCAN+rVV10 elastic constants in VASP, 6 runs (100 atoms): 698 to 1,318 s each on 16 vCPUs (AMD EPYC, Intel Xeon).", "HSE06 levels in VASP, 4 runs (100 atoms): 155 to 222 s each on 16 vCPUs (AMD EPYC, Intel Xeon).", "r²SCAN optical spectrum in VASP, 4 runs (100 atoms): 386 to 682 s each on 16 vCPUs (AMD EPYC, Intel Xeon)."]}